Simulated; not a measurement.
{"formula": "Ba3Pd2Sn7", "space_group": "Cmmm", "property": "optical response and colour of a metal", "method": {"name": "r²SCAN", "program": "dft", "known_error": "In our tests on 21 metals, its reflectance near 633 nm missed the measured one by 4 percentage points in the median, but by 19 to 28 in copper, TiN and AuAl₂, and in an earlier test by 38 in VN."}, "notes": ["The spectrum is that of independent particles, without local fields or spin–orbit coupling. The free electrons' damping isn't calculated, but taken as 0.1 eV. The transitions between bands are smeared by 0.1 eV, and their lifetimes, which would smooth peaks and dips, are left out.", "A reflectance is a flat surface's at normal incidence, and the colour is that of its mirror reflection in daylight. They and ε are means over polarisations. The film is free-standing and has that mean ε, and the sunlight is AM1.5G. The sphere is far smaller than the wavelength, and a value for a range is a mean over photon energy. The dip is the lowest clear local minimum from 390 to 750 nm, and its place is only rough.", "The lowest plasmon is taken as the first energy at which ε₁ rises through zero with an ε₂ under 2, or under 5 if that zero is sharp. The strongest peak of energy loss can lie far higher. Over 8 eV ε₁ often grazes zero, so the plasmon can be many eV wide, and another zero could have counted. Its energy hasn't been tested against measurement."], "structure": {"cell": {"a": 4.803, "b": 29.353, "c": 4.923}, "sites": [["Ba", "2a", 0, 0, 0], ["Ba", "4j", 0, 0.3184, 0.5], ["Pd", "4i", 0, 0.1287, 0], ["Sn", "2c", 0.5, 0, 0.5], ["Sn", "4i", 0, 0.2208, 0], ["Sn", "4i", 0, 0.4137, 0], ["Sn", "4j", 0, 0.0859, 0.5]], "relaxed_in": "r²SCAN", "starting_structure": "a guess, made by putting other elements into a known structure and scaling its cell"}, "values": {"unscreened_plasma_energy_of_free_electrons_eV": 4.01, "least_unscreened_plasma_energy_over_polarisations_eV": 2.53, "polarisation_of_plasmon_and_onset": "along c", "lowest_plasmon_eV": 11.53, "interband_onset_eV": null, "reflectance_percent": {"450 nm": 49, "550 nm": 52, "633 nm": 57, "650 nm": 57}, "permittivity_at_633_nm": {"ε1": -4.6, "ε2": 15}, "dip_in_reflectance": {"wavelength_nm": 440, "reflectance_percent": 49}, "interband_ε2": {"0.5 eV": 60, "0.75 eV": 37, "1 eV": 34, "1.25 eV": 26, "1.5 eV": 19, "2 eV": 15, "3 eV": 12, "5 eV": 5.4}, "plasmonic_quality_−ε1/ε2_at_633_nm": 0.3, "colour_CIELAB": {"L*": 78, "a*": 3, "b*": 4, "C*": 5}, "sunlight_absorbed_by_an_opaque_piece_percent": 39, "daylight_through_a_10_nm_film_percent": 32, "width_of_hyperbolic_range_eV": 0.0, "absorption_of_a_small_sphere_in_water_um2_per_um3": {"400 to 700 nm": 21, "700 to 1350 nm": 5.9}, "mean_interband_ε2_from_800_to_2500_nm": 33}, "ground_state": {"method": "r²SCAN", "program": "dft", "energy_above_hull_meV_per_atom": 88, "magnetic_order": "none"}, "notes_on_the_results": {"notes": ["The free electrons' plasma energy is 4.01 eV (4.5 along a, 2.5 along b and 4.6 along c). The plasmon is given for light polarised along c, where the crystal conducts best. That polarisation's ε₁ first rises through zero at 3.56 eV, but with an ε₂ of 7.1 that is too damped to count as a plasmon. The lowest zero that is sharp, or has little loss, is the plasmon at 11.53 eV.", "For light polarised along c, the ε₂ of the transitions between bands is already over 1 at 0.3 eV, the lowest energy that is looked at, so no onset is given. A clear window, in which it stays under 1 just above the plasmon, is looked for only where the plasmon lies under 5 eV.", "At 633 nm, depending on the polarisation, it reflects 58% along a, 53% along b and 59% along c, a contrast of 6 points.", "The absorption of a small sphere of it in water has no strong, clear peak between 0.5 and 5 eV, but rises to 94 μm² per μm³ by 5 eV. The sphere's plasmon needs ε₁ near −3.5 and a small ε₂.", "From 0.61 eV to 0.95 eV, ε₁ is negative for one polarisation and positive for another, and that is the widest of several such stretches. But to count as hyperbolic it has to be larger in size than ε₂ in both, and no such range is 0.05 eV wide. Within that stretch it comes nearest at 0.80 eV, where ε is −37 + 42i along a, 8.7 + 49i along b and −29 + 27i along c."]}, "run_times": {"this_property": ["r²SCAN single point with independent-particle optics (12 atoms, 243 k-points, 203 bands, k·p interpolation between the k-points): 3.9 min on 4 vCPUs (AMD EPYC)."]}}